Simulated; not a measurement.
{"formula": "YCoO3", "space_group": "Pnma", "property": "effective masses", "method": {"name": "r²SCAN+U without spin–orbit coupling or phonons, as the bare bands' conductivity masses, averaged over each edge's carriers at 300 K", "program": "The DFT code and BoltzTraP2 26.3.1", "known_error": "We have no test on bands as narrow as its holes', whose masses depend strongly on the functional and the U, and whose real carriers often hop as small polarons."}, "notes": ["A carrier's mass is the harmonic mean over directions.", "The distance to the next band is the least at one k-point, among the states within 0.1 eV of the edge.", "Coordinates of k are in the reciprocal axes of the conventional cell.", "The remaining notes are on the crystal's structure and ground state.", "In a compound of low-spin Fe, Co or Ni without moments, the gap in r²SCAN+U can be too wide as well as too narrow."], "caution": "Some of these results are doubtful; see the notes after them.", "values": {"electron_mass_mₑ": 1.4, "electron_masses_by_direction_mₑ": {"along c": 0.93, "along a": 0.95, "along b": 10}, "electron_density_of_states_mass_mₑ": 3.0, "effective_density_of_conduction_states_at_300_K_per_cm3": 1.3e+20, "conduction_bottom_at": "Γ", "distance_to_the_next_conduction_band_eV": 0.0, "hole_mass_mₑ": 6.2, "hole_masses_by_direction_mₑ": {"along a": 5.0, "along b": 5.7, "along c": 9.0}, "hole_density_of_states_mass_mₑ": 19, "effective_density_of_valence_states_at_300_K_per_cm3": 2.1e+21, "valence_top_at": "zone-boundary point k = (0.5, 0, 0.5)", "distance_to_the_next_valence_band_eV": 0.0}, "structure": {"cell": {"a": 5.403, "b": 7.371, "c": 5.146}, "sites": [["Y", "4c", 0.0676, 0.25, 0.4826], ["Co", "4a", 0, 0, 0], ["O", "4c", 0.4738, 0.25, 0.5961], ["O", "8d", 0.2005, 0.5488, 0.6957]], "relaxed_in": "r²SCAN+U (U = 2.3 eV on Co)", "starting_structure": "a calculated one from the Materials Project"}, "ground_state": {"method": "r²SCAN+U", "program": "dft", "energy_above_hull_meV_per_atom": 8, "magnetic_order": "none"}, "notes_on_the_results": {"notes": ["Two bands meet at the valence top.", "HSE06 puts the conduction bottom near k = (0, 0.19, 0), so the electrons' masses may differ from these.", "HSE06 puts the valence top near k = (0, 0.19, 0), so the holes' masses may differ from these."]}, "run_times": {"this_property": ["r²SCAN+U single point with band energies, 5 runs (20 atoms, 200 k-points): from 12 s (bands at 60 k-points) to 37 s (bands at 257 k-points) on 16 vCPUs, summing to 2.2 min.", "r²SCAN+U single point with band energies (20 atoms, 200 k-points, bands at 1 k-point): 33 s on 4 vCPUs (AMD EPYC).", "BoltzTraP2, band interpolation and Boltzmann transport (20 atoms, 11 bands, 561 irreducible k-points): 8 s on 4 vCPUs (AMD EPYC).", "Together these used 38 vCPU-minutes."]}}